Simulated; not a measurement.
{"formula": "Ca4P2Te", "space_group": "I-42d", "property": "piezoelectric response", "method": {"name": "r²SCAN+rVV10, from the Berry phases and stresses of strained cells, the Born charges and the vibrations at Γ, at 0 K, with the response to a field in r²SCAN", "program": "dft", "known_error": "In our tests of r²SCAN on three crystals like wurtzite, d₃₃ was 2 to 20% from the measured one, and a soft crystal's coefficients, or those whose electrons' and atoms' parts largely cancel, can be much further off."}, "notes": ["The coefficients are the independent ones of one domain, in Voigt's notation, with x along a and y in the plane of a and b. e is for a held strain, and d for a free crystal. Both change sign in the inverted crystal.", "The values leave out spin–orbit coupling.", "The remaining notes are on the crystal's structure and ground state.", "The gap in r²SCAN+rVV10 is typically 20 to 30% too narrow, by our tests."], "values": {"largest_longitudinal_e_C_per_m2": 0.34, "largest_longitudinal_d_pC_per_N": 7.0, "largest_shear_d_pC_per_N": 13.0, "size_of_hydrostatic_d_pC_per_N": 0.0, "largest_longitudinal_g_mV_m_per_N": 43.0, "largest_thickness_coupling_k2_percent": 0.9, "largest_shear_thickness_coupling_k2_percent": 2.3, "largest_clamped_film_e31f_C_per_m2": 0.38, "largest_harvesting_figure_GPa": 0.98, "e_C_per_m2": {"e14": 0.29, "e36": 0.3}, "d_pC_per_N": {"d14": 11.7, "d36": 13.0}, "elastic_constants_GPa": {"C11": 98.9, "C12": 26.9, "C13": 19.0, "C33": 106, "C44": 25.1, "C66": 22.7}}, "structure": {"cell": {"a": 8.96, "c": 8.887}, "sites": [["Ca", "16e", 0.0725, 0.1725, 0.3199], ["P", "8d", 0.3721, 0.25, 0.125], ["Te", "4a", 0, 0, 0]], "relaxed_in": "r²SCAN+rVV10", "starting_structure": "a guess, made by putting other elements into another crystal's structure, and relaxing or resizing it with learned potentials"}, "ground_state": {"method": "r²SCAN+rVV10", "program": "dft", "energy_above_hull_meV_per_atom": 0, "magnetic_order": "none"}, "notes_on_the_results": {"notes": ["The longitudinal e is largest in size along (x, y, z) = (0.58, 0.58, 0.58), at +0.34 C/m². Of that, +0.09 comes from the electrons with the atoms held, and +0.25 from the atoms' shifts, to which the vibration at 195 cm⁻¹ (67% Ca and 33% P, by kinetic energy) gives +0.18.", "A plate's most nearly longitudinal thickness vibration has a coupling k² of up to 0.9%, with the plate's normal along (x, y, z) = (0.58, 0.58, 0.58). Along it, the static permittivity with the cell held is 18.1, and the stiffness against stretching is 81 GPa. A shear thickness vibration's k² is up to 2.3%, with the normal along (x, y, z) = (0.70, 0.00, 0.72). Its motion is along (x, y, z) = (0.00, 1.00, 0.00), with an e of 0.29 C/m² in size and a stiffness at zero field of 23.9 GPa. The static permittivity along that normal is 17.4.", "In a film that its substrate holds in the plane, the transverse coefficient e₃₁,f, which is the charge on its faces for a stretch in the plane, is up to 0.38 C/m² in size, with the film's normal along (x, y, z) = (0.40, 0.40, 0.83). With that normal, e₃₁,f is −0.38 C/m² for a stretch along (x, y, z) = (0.71, −0.71, 0.00), against −0.08 for one across that. Of the −0.38, −0.11 comes from the electrons with the atoms held, and −0.27 from the atoms' shifts, to which the vibration at 188 cm⁻¹ (93% Ca, by kinetic energy) gives −0.15. The harvesting figure e₃₁,f²/ε is up to 0.98 GPa, with the normal along (x, y, z) = (0.37, 0.37, 0.85), where the film's relative permittivity is 16.8.", "In size, the largest longitudinal d is 7.0 pC/N, along (x, y, z) = (0.58, 0.58, 0.58). The largest voltage coefficient g of a plate with electrodes on its faces, which is d over the free crystal's permittivity, both along its normal, is 43.0 mV m/N, along (x, y, z) = (0.56, 0.56, 0.61). The largest shear coefficient of any cut is 13.0 pC/N in size, with the field along c, and the shear in the plane normal to the field. The crystal isn't polar, so an equal pressure on all sides gives no polarisation."]}, "run_times": {"this_property": ["r²SCAN+rVV10 finite-difference Γ-point phonons with their ground state (14 atoms, 45 k-points): 60 s on 16 vCPUs (AMD EPYC).", "r²SCAN DFPT permittivity and Born charges with their ground state (14 atoms, 45 k-points, further k-points of its own for the field's response): 17 s on 16 vCPUs (AMD EPYC).", "r²SCAN+rVV10 single point with Berry-phase polarisation, 5 runs (14 atoms, 4×4×4 k-mesh): 18 to 37 s each on 4 vCPUs (AMD EPYC), summing to 2.3 min.", "Together these used 30 vCPU-minutes."]}}